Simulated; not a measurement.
{"molecule": "Hf(CF3)(OMe)3", "what": "How trimethoxo(trifluoromethyl)hafnium ionises, takes up an electron and breaks into ions, in the gas", "formula": "C4H9F3HfO3", "ligands": {"CF3": "trifluoromethyl", "OMe": "methoxo"}, "about": "Each species is calculated as one molecule in vacuum, in its lowest form found. Molecules are chosen to fill series, and some have never been made.", "series": ["The ions of M(CF3)(OMe)3, in the gas", "The ions of Hf(OMe)3X, in the gas", "The ions of Hf(CF3)X3, in the gas", "The ions of Hf(CF3)₄₋ₙ(OMe)ₙ, in the gas", "Ions by the loss of CF3 from M(CF3)(OMe)3, in the gas", "Ions by the loss of X from Hf(OMe)3X, in the gas", "Ions by the loss of CF3 from Hf(CF3)X3, in the gas", "Ions by the loss of OMe from M(CF3)(OMe)3, in the gas", "Ions by the loss of OMe from Hf(OMe)3X, in the gas", "Ions by the loss of X from Hf(CF3)X3, in the gas"], "method": {"program": "PySCF 2.15.1, with density fitting. Our own code converges most of its orbitals, by direct minimisation, moves the atoms, and does some of its sums in a faster order.", "structures": "Relaxed in ωB97X-D3(BJ) and def2-TZVP (def2-SVP on C and H past 12 atoms), with core potentials beyond Kr, and with diffuse s and p functions for an anion. Differences of its forces gave the harmonic vibrations. Hirshfeld's charges and spins rest on spherical, spin-restricted Hartree–Fock atoms in their ground configurations, with fractional fillings.", "search": "A neutral's shapes, conformers and spins were searched with the learned potential OrbMol-v2, and then with DFT. Each ion was relaxed in its likely spins, first in def2-SVP, from the neutral's structure, from forms that the potential proposed and, with up to 8 atoms, from stretched and bent ones. It's the lowest form that any start reached, even if its bonds changed. Other isomers weren't searched for, and may lie lower. For Hf(CF3)(OMe)3⁺, a low form with other bonds that the search had passed over was then tried in ωB97M-V. Whatever its spin, such a further form is given only if, with the shared terms, it's over 0.05 eV below the first in ωB97M-V, and below it in another functional too.", "energies": "Differences of single points on those structures, with all electrons and scalar relativity (X2C), in x2c-TZVPPall with diffuse s, p and d functions (on H, x2c-TZVPall with a diffuse s). Each electronic state is the lowest found in ωB97X-D3(BJ), and the other methods start from it. Open shells are unrestricted, and so is a singlet where that was found to lower it. The main method is ωB97M-V, whose VV10 term is added after convergence, and B2GP-PLYP is a double hybrid. Each species has the spin that is lowest in ωB97M-V, unless all three other functionals put another lower. PBE0, and r²SCAN more so, tend to spread a hole or an extra electron too widely, which makes such ions too stable. An anion counts only if it holds its electron, in ωB97M-V and at its own structure, since the energy of one that doesn't depends on the basis.", "shared_terms": "Every method's value includes the same spin–orbit shift, from two-component X2C with Boettger's screening, in a split-valence basis, with 30% exact and 70% non-collinear Slater exchange, whose spin part is scaled where a transition metal's spin would otherwise change. In tests that scaling itself lowered a state by up to 0.14 eV (2% of an ionisation energy), and which states had it isn't recorded. The shift can also miss much of a degenerate level's lowering, which matters most in small radicals of heavy metals. Adiabatic values and thresholds are for 0 K, with the same unscaled zero-point energies. Vertical ones have none. An affinity is positive where the anion lies below the neutral.", "neutrals_whose_search_was_refined_in_PBE0-D3(BJ)_in_dft": ["Hf(CF3)(OMe)3", "Hf(OMe)3", "CF3", "Hf(CF3)(OMe)2", "OCH3"]}, "checks_against_measurements": ["On 24 measured vertical ionisation energies of transition metals' compounds (d⁰ and d¹⁰ halides and oxides, metallocenes and two carbonyls), ωB97M-V is off by a mean of 0.22 eV (2.3%), which passes the limit of 5% that was set beforehand, as do its trends. It had no case like this one, so this counts as unchecked.", "On 23 measured adiabatic ionisation energies of transition metals' compounds (small oxides, carbonyls, Cp compounds and three monofluorides), ωB97M-V is off by a mean of 0.22 eV (2.9%), which passes the limit of 5% that was set beforehand, as do its trends. It had no case like this one, so this counts as unchecked.", "On 36 measured adiabatic electron affinities of transition metals' compounds (mostly oxides and carbonyls, with only two halides), ωB97M-V is off by a mean of 0.20 eV (9.8%), which passes the limit of 12% that was set beforehand, as do its trends. It had no case like this one, so this counts as unchecked.", "On 14 measured vertical detachment energies (two thirds of them of metal halides' closed-shell anions), ωB97M-V is off by a mean of 0.13 eV (2.7%), but that is too few to judge. It gave no value for 1 more. Its mean signed error is -2.0%, and its largest is 0.22 eV. Its differences between related molecules are 17% off, and 5 of the 5 that are clearly not zero have the right sign. The other methods' mean errors are PBE0-D3(BJ) 11.1% on 14, r²SCAN-D4 15.0% on 14, B2GP-PLYP-D3(BJ) 5.4% on 14, CCSD(T) 1.2% on 14.", "On 16 measured thresholds of dissociative ionisation (of halomethanes, three hydrides and three carbonyls), ωB97M-V is off by a mean of 0.25 eV (2.1%), which passes the limit of 3% that was set beforehand, as do its trends. It had no case like this one, so this counts as unchecked.", "Vertical affinities and the other thresholds have no check of their own."], "check_of_the_search": "120 of these molecules, of up to 25 atoms, were drawn at random and calculated again from other starts, with twice the search. Of 63 main-group ones, 59 kept their ionisation energies and adiabatic affinity within 0.05 eV (about 0.5% of an ionisation energy), and in 1 a value changed by over 0.2 eV or only one search found the ion. Of 57 with a transition metal, 54 kept their ionisation energies and adiabatic affinity within 0.05 eV (about 0.5% of an ionisation energy), and in none a value changed by over 0.2 eV or only one search found the ion.", "check_in_a_second_code": "Psi4 1.11 repeated ωB97M-V's single points for 56 small molecules drawn at random, from its own first guess and with no search for the electronic state. Of 99 adiabatic ionisation energies and affinities, 88 agree within 0.02 eV (about 0.2% of an ionisation energy, or 1% of an affinity), and 9 differ by over 0.1 eV. In 8 of those Psi4's total energies are the higher, as they would be if it stopped in a higher state. The median difference is 0.3 meV. ", "doubts": ["Some of these results are doubtful; see the notes after them."], "ionisation": {"vertical_ionisation_energy": {"eV": {"ωB97M-V": 10.22, "PBE0-D3(BJ)": 9.68, "r²SCAN-D4": 9.14, "B2GP-PLYP-D3(BJ)": 10.12}, "agreement": "They agree on its sign, and span 1.08 eV (11% of ωB97M-V's).", "of_which_eV": {"spin–orbit": 0.0}}, "adiabatic_ionisation_energy": {"the_ion_is": "rearranged", "eV": {"ωB97M-V": 8.72, "PBE0-D3(BJ)": 8.75, "r²SCAN-D4": 8.53, "B2GP-PLYP-D3(BJ)": 8.78}, "agreement": "They agree on its sign, and span 0.25 eV (3% of ωB97M-V's).", "of_which_eV": {"zero-point": -0.08, "spin–orbit": 0.03}}, "the_ion's_relaxation_from_the_neutral's_structure_in_ωB97M-V_eV": -1.46, "the_orbital_that_is_emptied_in_ωB97M-V": {"percent_on": {"F 2p": 36, "C 2p": 24, "C 2s": 12, "Hf 5d": 9, "O 2p": 8, "beyond the free atoms' filled and partly filled shells": 5}, "rms_radius_Å": 1.7, "without_that_electron_it_is_a": "doublet"}, "notes": ["Hf(CF3)(OMe)3⁺ has 1 stretched or broken C–F bond (2.89 Å) and 1 new Hf–F contact at a bonding distance (1.94 Å).", "A spectrum is unlikely to show the adiabatic value, since that form is so unlike the neutral, and a barrier may lie between them.", "In the search's def2-SVP, the lowest form with the neutral's bonds is a doublet 0.2 eV higher, which may not be a minimum."]}, "attachment": {"adiabatic_electron_affinity": {"eV": {"ωB97M-V": -0.01, "PBE0-D3(BJ)": -0.01, "r²SCAN-D4": 0.09, "B2GP-PLYP-D3(BJ)": -0.08}, "agreement": "They disagree on its sign, and span 0.17 eV.", "of_which_eV": {"zero-point": 0.08, "spin–orbit": -0.05}}, "anion's_vertical_detachment_energy": {"eV": {"ωB97M-V": 1.38, "PBE0-D3(BJ)": 1.42, "r²SCAN-D4": 1.47, "B2GP-PLYP-D3(BJ)": 1.33}, "agreement": "They agree on its sign, and span 0.14 eV (10% of ωB97M-V's).", "of_which_eV": {"spin–orbit": 0.0}}, "the_extra_electron's_orbital_in_the_relaxed_anion_in_ωB97M-V": {"percent_on": {"Hf 5d": 59, "Hf 6s": 29, "beyond the free atoms' filled and partly filled shells": 5}, "rms_radius_Å": 1.9, "without_that_electron_it_is_a": "singlet"}, "notes": ["At the neutral's structure, Hf(CF3)(OMe)3⁻ isn't bound in these calculations, so no vertical affinity is given.", "In ωB97M-V the anion lies above the neutral and a free electron, so it's at best metastable.", "With its dipole of 5.2 D in ωB97M-V, the neutral may hold an electron very weakly at its own structure, farther out than these bases reach."]}, "breaking": {"a_threshold_is": "The least energy that an electron has to bring, for two parts at rest in their lowest forms. An ion can appear later than that, since no barrier or rate of breaking is calculated, and attachment happens only at the molecule's resonances, which aren't calculated either. A negative threshold means that the step gives out energy. To break a bond into neutrals or an ion pair, an electron usually has to excite the molecule first, which can take several eV more than the energy given. Only the breaks that are listed were calculated, and another, such as one within a ligand or the loss of H2 or HX, may need less.", "breaks": [{"parts": [{"species": "Hf(OMe)3", "name": "trimethoxohafnium", "spins": {"Hf(OMe)3": "doublet", "Hf(OMe)3⁺": "singlet", "Hf(OMe)3⁻": "singlet"}, "in_ωB97M-V_eV": {"adiabatic ionisation energy": 5.93, "adiabatic electron affinity": 0.34}}, {"species": "CF3", "name": "trifluoromethyl radical", "spins": {"CF3": "doublet", "CF3⁺": "singlet", "CF3⁻": "singlet"}, "in_ωB97M-V_eV": {"adiabatic ionisation energy": 8.91, "adiabatic electron affinity": 1.84}}], "thresholds": [{"bond dissociation energy at 0 K": "Hf(CF3)(OMe)3 → Hf(OMe)3 + CF3", "eV": {"ωB97M-V": 3.63, "PBE0-D3(BJ)": 3.33, "r²SCAN-D4": 3.28, "B2GP-PLYP-D3(BJ)": 3.52}, "agreement": "They agree on its sign, and span 0.35 eV (10% of ωB97M-V's).", "of_which_eV": {"zero-point": -0.03, "spin–orbit": 0.05}}, {"dissociative ionisation": "e⁻ + Hf(CF3)(OMe)3 → Hf(OMe)3⁺ + CF3 + 2 e⁻", "eV": {"ωB97M-V": 9.57, "PBE0-D3(BJ)": 9.31, "r²SCAN-D4": 9.27, "B2GP-PLYP-D3(BJ)": 9.41}, "agreement": "They agree on its sign, and span 0.30 eV (3% of ωB97M-V's).", "of_which_eV": {"zero-point": 0.02, "spin–orbit": 0.01}, "dissociation_energy_of_Hf(CF3)(OMe)3⁺_into_these_in_ωB97M-V_eV": 0.85}, {"dissociative ionisation": "e⁻ + Hf(CF3)(OMe)3 → Hf(OMe)3 + CF3⁺ + 2 e⁻", "eV": {"ωB97M-V": 12.54, "PBE0-D3(BJ)": 12.42, "r²SCAN-D4": 12.4, "B2GP-PLYP-D3(BJ)": 12.58}, "agreement": "They agree on its sign, and span 0.18 eV (1% of ωB97M-V's).", "of_which_eV": {"zero-point": 0.03, "spin–orbit": 0.05}, "dissociation_energy_of_Hf(CF3)(OMe)3⁺_into_these_in_ωB97M-V_eV": 3.83}, {"dissociative attachment": "e⁻ + Hf(CF3)(OMe)3 → Hf(OMe)3⁻ + CF3", "eV": {"ωB97M-V": 3.3, "PBE0-D3(BJ)": 3.05, "r²SCAN-D4": 3.06, "B2GP-PLYP-D3(BJ)": 3.15}, "agreement": "They agree on its sign, and span 0.25 eV (8% of ωB97M-V's).", "of_which_eV": {"zero-point": -0.1, "spin–orbit": 0.06}, "dissociation_energy_of_Hf(CF3)(OMe)3⁻_into_these_in_ωB97M-V_eV": 3.29}, {"dissociative attachment": "e⁻ + Hf(CF3)(OMe)3 → Hf(OMe)3 + CF3⁻", "eV": {"ωB97M-V": 1.8, "PBE0-D3(BJ)": 1.84, "r²SCAN-D4": 1.78, "B2GP-PLYP-D3(BJ)": 1.86}, "agreement": "They agree on its sign, and span 0.08 eV (4% of ωB97M-V's).", "of_which_eV": {"zero-point": -0.11, "spin–orbit": 0.05}, "dissociation_energy_of_Hf(CF3)(OMe)3⁻_into_these_in_ωB97M-V_eV": 1.79}, {"ion pair": "e⁻ + Hf(CF3)(OMe)3 → Hf(OMe)3⁺ + CF3⁻ + e⁻", "eV": {"ωB97M-V": 7.73, "PBE0-D3(BJ)": 7.81, "r²SCAN-D4": 7.77, "B2GP-PLYP-D3(BJ)": 7.76}, "agreement": "They agree on its sign, and span 0.08 eV (1% of ωB97M-V's).", "of_which_eV": {"zero-point": -0.06, "spin–orbit": 0.01}}]}, {"parts": [{"species": "Hf(CF3)(OMe)2", "name": "dimethoxo(trifluoromethyl)hafnium", "spins": {"Hf(CF3)(OMe)2": "doublet", "Hf(CF3)(OMe)2⁺": "singlet", "Hf(CF3)(OMe)2⁻": "singlet"}, "in_ωB97M-V_eV": {"adiabatic ionisation energy, to Hf(CF3)(OMe)2⁺ (rearranged)": 4.75, "adiabatic electron affinity": 0.8}, "notes": ["Hf(CF3)(OMe)2⁺ has 1 stretched or broken C–F bond (3.44 Å) and 1 new Hf–F contact at a bonding distance (1.90 Å).", "In the search's def2-SVP, the lowest form with the neutral's bonds is a triplet 4.0 eV higher, which may not be a minimum."]}, {"species": "OCH3", "name": "methoxy radical", "spins": {"OCH3": "doublet", "OCH3⁺": "singlet", "OCH3⁻": "singlet"}, "in_ωB97M-V_eV": {"adiabatic ionisation energy, to OCH3⁺ (rearranged)": 7.17, "adiabatic electron affinity": 1.46}, "notes": ["OCH3⁺ has 1 stretched or broken C–H bond (1.89 Å) and 1 new O–H contact at a bonding distance (0.98 Å).", "In the search's def2-SVP, the lowest form with the neutral's bonds is a triplet 3.5 eV higher, which may not be a minimum."]}], "thresholds": [{"bond dissociation energy at 0 K": "Hf(CF3)(OMe)3 → Hf(CF3)(OMe)2 + OCH3", "eV": {"ωB97M-V": 5.44, "PBE0-D3(BJ)": 5.24, "r²SCAN-D4": 5.24, "B2GP-PLYP-D3(BJ)": 5.54}, "agreement": "They agree on its sign, and span 0.30 eV (6% of ωB97M-V's).", "of_which_eV": {"zero-point": -0.14, "spin–orbit": 0.05}}, {"dissociative ionisation": "e⁻ + Hf(CF3)(OMe)3 → Hf(CF3)(OMe)2⁺ (rearranged) + OCH3 + 2 e⁻", "eV": {"ωB97M-V": 10.19, "PBE0-D3(BJ)": 10.18, "r²SCAN-D4": 10.08, "B2GP-PLYP-D3(BJ)": 10.23}, "agreement": "They agree on its sign, and span 0.15 eV (1% of ωB97M-V's).", "of_which_eV": {"zero-point": -0.13, "spin–orbit": 0.02}, "dissociation_energy_of_Hf(CF3)(OMe)3⁺_into_these_in_ωB97M-V_eV": 1.47}, {"dissociative ionisation": "e⁻ + Hf(CF3)(OMe)3 → Hf(CF3)(OMe)2 + OCH3⁺ (rearranged) + 2 e⁻", "eV": {"ωB97M-V": 12.61, "PBE0-D3(BJ)": 12.61, "r²SCAN-D4": 12.68, "B2GP-PLYP-D3(BJ)": 12.71}, "agreement": "They agree on its sign, and span 0.10 eV (1% of ωB97M-V's).", "of_which_eV": {"zero-point": -0.03, "spin–orbit": 0.05}, "dissociation_energy_of_Hf(CF3)(OMe)3⁺_into_these_in_ωB97M-V_eV": 3.9}, {"dissociative attachment": "e⁻ + Hf(CF3)(OMe)3 → Hf(CF3)(OMe)2⁻ + OCH3", "eV": {"ωB97M-V": 4.64, "PBE0-D3(BJ)": 4.57, "r²SCAN-D4": 4.63, "B2GP-PLYP-D3(BJ)": 4.75}, "agreement": "They agree on its sign, and span 0.18 eV (4% of ωB97M-V's).", "of_which_eV": {"zero-point": -0.19, "spin–orbit": 0.07}, "dissociation_energy_of_Hf(CF3)(OMe)3⁻_into_these_in_ωB97M-V_eV": 4.64}, {"dissociative attachment": "e⁻ + Hf(CF3)(OMe)3 → Hf(CF3)(OMe)2 + OCH3⁻", "eV": {"ωB97M-V": 3.98, "PBE0-D3(BJ)": 3.87, "r²SCAN-D4": 3.85, "B2GP-PLYP-D3(BJ)": 4.04}, "agreement": "They agree on its sign, and span 0.19 eV (5% of ωB97M-V's).", "of_which_eV": {"zero-point": -0.17, "spin–orbit": 0.05}, "dissociation_energy_of_Hf(CF3)(OMe)3⁻_into_these_in_ωB97M-V_eV": 3.97}, {"ion pair": "e⁻ + Hf(CF3)(OMe)3 → Hf(CF3)(OMe)2⁺ (rearranged) + OCH3⁻ + e⁻", "eV": {"ωB97M-V": 8.73, "PBE0-D3(BJ)": 8.8, "r²SCAN-D4": 8.69, "B2GP-PLYP-D3(BJ)": 8.73}, "agreement": "They agree on its sign, and span 0.11 eV (1% of ωB97M-V's).", "of_which_eV": {"zero-point": -0.16, "spin–orbit": 0.02}}]}], "notes": ["In ωB97M-V the lowest dissociative ionisation here is e⁻ + Hf(CF3)(OMe)3 → Hf(OMe)3⁺ + CF3 + 2 e⁻, at 9.57 eV. It's the lowest in the other methods too.", "In ωB97M-V the lowest dissociative attachment here is e⁻ + Hf(CF3)(OMe)3 → Hf(OMe)3 + CF3⁻, at 1.80 eV. It's the lowest in the other methods too."]}, "structures": [{"species": "Hf(CF3)(OMe)3", "spin": "singlet", "in_ωB97X-D3(BJ)": {"parts": [{"part": "Hf", "count": 1, "Hirshfeld_charge_e": 0.84}, {"part": "CF3", "count": 1, "distances_Å": {"Hf–C": 2.321}, "Hirshfeld_charge_e": -0.3}, {"part": "OMe", "count": 3, "distances_Å": {"Hf–O": 1.913}, "Hirshfeld_charge_e": -0.18}], "angles_degrees": {"C–Hf–O": [104, 105], "O–Hf–O": [114]}, "zero_point_energy_eV": 3.749, "atoms_Å": "Hf 0.000 0.000 0.000; F 2.987 -0.252 0.872; C 1.922 -1.098 0.699; F 1.771 -1.742 1.899; F 2.359 -2.057 -0.177; C 0.754 1.424 -2.893; O 0.482 0.801 -1.670; H 1.765 1.153 -3.239; H 0.026 1.108 -3.660; H 0.703 2.521 -2.790; C -2.381 -2.281 -0.304; O -1.333 -1.365 -0.155; H -2.029 -3.301 -0.079; H -3.210 -2.038 0.382; H -2.766 -2.265 -1.338; C -0.677 2.215 2.366; O -0.354 1.266 1.390; H -0.646 3.234 1.944; H -1.689 2.031 2.766; H 0.042 2.160 3.200"}}, {"species": "Hf(CF3)(OMe)3⁺", "spin": "doublet", "⟨S²⟩_in_ωB97M-V": 0.75, "starts_relaxed": {"by the learned potential": 32, "by DFT": 4}, "in_ωB97X-D3(BJ)": {"parts": [{"part": "Hf", "count": 1, "Hirshfeld_charge_e": 0.83, "Hirshfeld_spin": 0.01}, {"part": "CF3", "count": 1, "distances_Å": {"Hf–C": 2.472}, "Hirshfeld_charge_e": 0.06, "Hirshfeld_spin": 0.0}, {"part": "OMe", "count": 1, "distances_Å": {"Hf–O": 2.247}, "Hirshfeld_charge_e": 0.33, "Hirshfeld_spin": 0.96}, {"part": "OMe", "count": 2, "distances_Å": {"Hf–O": 1.894}, "Hirshfeld_charge_e": -0.11, "Hirshfeld_spin": 0.02}], "angles_degrees": {"C–Hf–O": [91, 92, 167], "O–Hf–O": [95, 120]}, "zero_point_energy_eV": 3.666, "atoms_Å": "Hf 0.000 0.000 0.000; F 1.433 -0.890 2.931; C 0.992 -1.340 1.825; F 1.198 -2.595 1.767; F 1.803 -0.162 -0.684; C 0.356 1.480 -2.918; O -0.459 1.167 -1.865; H -0.005 0.832 -3.760; H 0.123 2.503 -3.276; H 1.424 1.287 -2.732; C -2.261 -2.354 -0.532; O -1.262 -1.370 -0.344; H -1.836 -3.354 -0.356; H -3.096 -2.182 0.165; H -2.638 -2.303 -1.564; C -0.823 2.429 2.088; O -0.425 1.408 1.191; H -1.089 3.333 1.519; H -1.696 2.099 2.670; H 0.006 2.667 2.771"}}, {"species": "Hf(CF3)(OMe)3⁻", "spin": "doublet", "⟨S²⟩_in_ωB97M-V": 0.75, "starts_relaxed": {"by the learned potential": 32, "by DFT": 3}, "in_ωB97X-D3(BJ)": {"parts": [{"part": "Hf", "count": 1, "Hirshfeld_charge_e": 0.51, "Hirshfeld_spin": 0.84}, {"part": "CF3", "count": 1, "distances_Å": {"Hf–C": 2.409}, "Hirshfeld_charge_e": -0.48, "Hirshfeld_spin": 0.06}, {"part": "OMe", "count": 3, "distances_Å": {"Hf–O": 1.986}, "Hirshfeld_charge_e": -0.34, "Hirshfeld_spin": 0.03}], "angles_degrees": {"C–Hf–O": [84, 85, 149], "O–Hf–O": [103, 145]}, "zero_point_energy_eV": 3.673, "atoms_Å": "Hf 0.000 0.000 0.000; F 2.487 -0.187 -2.165; C 1.519 -0.992 -1.585; F 2.232 -2.120 -1.212; F 0.782 -1.441 -2.695; C -0.068 1.991 -2.606; O -0.105 1.478 -1.321; H -1.070 1.967 -3.084; H 0.267 3.050 -2.603; H 0.626 1.425 -3.257; C -0.735 -3.202 0.060; O -0.529 -1.874 0.387; H -1.752 -3.368 -0.354; H -0.006 -3.559 -0.694; H -0.637 -3.852 0.954; C -0.077 1.374 3.017; O -0.294 0.915 1.735; H -0.408 0.639 3.780; H 0.997 1.581 3.207; H -0.630 2.318 3.209"}}], "notes_on_the_results": {"doubts": ["ωB97M-V probably spreads the hole over the fluorines too widely. For 112 smaller fluorides where r²SCAN is similarly low, its vertical ionisation energy was a median 0.31 eV (2%) below CCSD(T)'s, and mostly 0.1 to 0.5 eV."]}, "run_times": ["ωB97X-D3(BJ) relaxations of a neutral species, with its vibrations, and its single points in four functionals and with spin–orbit coupling, and its ions at that structure, its Hartree–Fock orbitals and its dipole in small fields, in PySCF (20 atoms): 1,484 s on 16 vCPUs (Intel Xeon).", "search over the ions' shapes, conformers and spins, with the learned potential OrbMol-v2, 5 runs (4 to 20 atoms): 17 to 138 s each on 4 vCPUs (AMD EPYC).", "ωB97X-D3(BJ) relaxations of a cation, with its vibrations, and its single points in four functionals and with spin–orbit coupling, in PySCF (20 atoms): 1,419 s on 16 vCPUs (Intel Xeon).", "ωB97X-D3(BJ) relaxations of an anion, with its vibrations, and its single points in four functionals and with spin–orbit coupling, in PySCF (20 atoms): 2,045 s on 16 vCPUs (Intel Xeon).", "ωB97X-D3(BJ) relaxations of a cation, with a single point in ωB97M-V, in PySCF (20 atoms): 178 s on 8 vCPUs (AMD EPYC).", "ωB97X-D3(BJ) relaxations of a neutral species, with its vibrations, and its single points in four functionals and with spin–orbit coupling, and its ions at that structure, its Hartree–Fock orbitals and its dipole in small fields, in PySCF, 2 runs (15 to 16 atoms): 1,121 to 1,459 s each on 8 vCPUs (AMD EPYC, Intel Xeon).", "ωB97X-D3(BJ) relaxations of a cation, with its vibrations, and its single points in four functionals and with spin–orbit coupling, in PySCF, 2 runs (15 to 16 atoms): 555 to 1,295 s each on 8 vCPUs (AMD EPYC).", "ωB97X-D3(BJ) relaxations of an anion, with its vibrations, and its single points in four functionals and with spin–orbit coupling, in PySCF, 2 runs (15 to 16 atoms): 1,238 to 2,296 s each on 8 vCPUs (AMD EPYC).", "ωB97X-D3(BJ) relaxations of a neutral species, with its vibrations, and its single points in four functionals and with spin–orbit coupling, and its ions at that structure, its Hartree–Fock orbitals and its dipole in small fields, in PySCF, 2 runs (4 to 5 atoms): 64 to 141 s each on 4 vCPUs (AMD EPYC).", "ωB97X-D3(BJ) relaxations of a cation, with its vibrations, and its single points in four functionals and with spin–orbit coupling, in PySCF, 2 runs (4 to 5 atoms): 71 to 104 s each on 4 vCPUs (AMD EPYC).", "ωB97X-D3(BJ) relaxations of an anion, with its vibrations, and its single points in four functionals and with spin–orbit coupling, in PySCF, 2 runs (4 to 5 atoms): 70 to 121 s each on 4 vCPUs (AMD EPYC)."]}